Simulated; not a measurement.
{"formula": "Ho6FeBi2", "space_group": "P-62m", "property": "Bader charges", "method": {"name": "r²SCAN+rVV10, with Bader's analysis of the density", "program": "our DFT code", "known_error": "In our tests on ten compounds of lanthanides with 4f in the core, our DFT code's charge on the lanthanide was 0.03 to 0.08 e higher than VASP's, and no other element's differed by more."}, "notes": ["Sites are numbered by element in the order of the structure's list, and are given only where an element's atoms differ by 0.05 e or more.", "A Bader charge is not an oxidation state: in a salt it's usually smaller, and in an alloy it also counts how the atoms share the space.", "Our own script averages the atoms' charges, and gives any maximum of the density on a bond between two like atoms of a non-metal or metalloid to those atoms.", "Electrons between the atoms, as in an electride, count as an atom's unless the density has a maximum there.", "The values leave out spin–orbit coupling.", "The remaining notes are on the crystal's structure and ground state.", "Ho is calculated as trivalent, with its 4f electrons held in the core, so their moment and levels are left out. Its PAW file is pslibrary's, regenerated with an added f projector that was set by agreement with VASP.", "The ground state's values with spin–orbit coupling are our DFT code's without it, plus the changes that VASP finds in r²SCAN, since our DFT code can't add it with our PAW files that hold 4f electrons in the core.", "r²SCAN+rVV10 can give a metal moments that are too large, or that the real one lacks, and can choose the wrong order."], "structure": {"cell": {"a": 8.233, "c": 4.144}, "sites": [["Ho", "3f", 0.3959, 0, 0], ["Ho", "3g", 0.7665, 0, 0.5], ["Fe", "1a", 0, 0, 0], ["Bi", "2d", "1/3", "2/3", 0.5]], "relaxed_in": "r²SCAN+rVV10", "starting_structure": "a measured one from the Crystallography Open Database"}, "values": {"mean_charges_e": {"Ho": 1.06, "Fe": -2.55, "Bi": -1.91}, "charges_of_unlike_sites_e": {"Ho1": 1.19, "Ho2": 0.94}, "mean_basin_volumes_Å3": {"Ho": 21.5, "Fe": 32.5, "Bi": 40.8}}, "ground_state": {"method": "r²SCAN+rVV10", "program": "our DFT code", "energy_above_hull_meV_per_atom": 0, "magnetic_order_without_4f_moments": "ferrimagnetic"}, "run_times": {"this_property": ["Our DFT code, r²SCAN+rVV10 single point with Bader charges (9 atoms, 576 k-points, spin-polarised): 68 s on 16 vCPUs (AMD EPYC)."]}}